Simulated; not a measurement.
{"formula": "Ru2Ir", "space_group": "C2/m", "property": "optical response and colour of a metal", "method": {"name": "r²SCAN", "program": "dft", "known_error": "In our tests on 21 metals, its reflectance near 633 nm missed the measured one by 4 percentage points in the median, but by 19 to 28 in copper, TiN and AuAl₂, and in an earlier test by 38 in VN."}, "notes": ["The spectrum is that of independent particles, without local fields or spin–orbit coupling. The free electrons' damping isn't calculated, but taken as 0.1 eV. The transitions between bands are smeared by 0.1 eV, and their lifetimes, which would smooth peaks and dips, are left out.", "A reflectance is a flat surface's at normal incidence, and the colour is that of its mirror reflection in daylight. They and ε are means over polarisations. The film is free-standing and has that mean ε, and the sunlight is AM1.5G. The sphere is far smaller than the wavelength, and a value for a range is a mean over photon energy. The dip is the lowest clear local minimum from 390 to 750 nm, and its place is only rough.", "The lowest plasmon is taken as the first energy at which ε₁ rises through zero with an ε₂ under 2, or under 5 if that zero is sharp. The strongest peak of energy loss can lie far higher. Over 8 eV ε₁ often grazes zero, so the plasmon can be many eV wide, and another zero could have counted. Its energy hasn't been tested against measurement."], "caution": "The crystal's structure or ground state is in some doubt; see the notes after the results.", "structure": {"cell": {"a": 9.799, "b": 2.713, "c": 6.373, "beta": 103.66}, "sites": [["Ru", "4i", 0.1405, 0, 0.0284], ["Ru", "4i", 0.1955, 0, 0.6409], ["Ir", "4i", 0.4718, 0, 0.6956]], "relaxed_in": "r²SCAN", "starting_structure": "a calculated one from the Alexandria database"}, "values": {"unscreened_plasma_energy_of_free_electrons_eV": 8.06, "least_unscreened_plasma_energy_over_polarisations_eV": 7.34, "polarisation_of_plasmon_and_onset": "in the direction in which the crystal conducts best", "lowest_plasmon_eV": 9.9, "interband_onset_eV": null, "reflectance_percent": {"450 nm": 73, "550 nm": 69, "633 nm": 65, "650 nm": 64}, "permittivity_at_633_nm": {"ε1": 7.0, "ε2": 43}, "dip_in_reflectance": {"wavelength_nm": 660, "reflectance_percent": 64}, "interband_ε2": {"0.5 eV": 72, "0.75 eV": 51, "1 eV": 45, "1.25 eV": 36, "1.5 eV": 40, "2 eV": 45, "3 eV": 31, "5 eV": 8.6}, "colour_CIELAB": {"L*": 86, "a*": -2, "b*": -3, "C*": 4}, "sunlight_absorbed_by_an_opaque_piece_percent": 28, "daylight_through_a_10_nm_film_percent": 6, "width_of_hyperbolic_range_eV": 0.0, "absorption_of_a_small_sphere_in_water_um2_per_um3": {"400 to 700 nm": 5.7, "700 to 1350 nm": 3.1}, "mean_interband_ε2_from_800_to_2500_nm": 46}, "ground_state": {"method": "r²SCAN", "program": "dft", "energy_above_hull_meV_per_atom": 5, "magnetic_order": "none"}, "notes_on_the_results": {"notes": ["The free electrons' plasma energy is 8.06 eV (8.6 at 23° from a, 8.2 along b and 7.3 at 37° from c). The plasmon is given for light polarised in the direction in which the crystal conducts best. With the transitions between bands, the lowest plasmon lies at 9.90 eV, where that polarisation's ε₁ rises through zero and ε₂, with the free electrons' part, is 1.5.", "Up to 8 eV, the mean ε₂ of the transitions between bands has a local peak of 55 at 2.3 eV. For light polarised in the direction in which the crystal conducts best, the ε₂ of the transitions between bands is already over 1 at 0.3 eV, the lowest energy that is looked at, so no onset is given. A clear window, in which it stays under 1 just above the plasmon, is looked for only where the plasmon lies under 5 eV.", "At 633 nm, by axis, ε is −13 + 44i at 31° from a, 17 + 43i along b and 17 + 44i at 45° from c. Depending on the polarisation, the reflectance runs from 62 to 71%, a contrast of 9 points.", "The absorption of a small sphere of it in water has no strong, clear peak between 0.5 and 5 eV, but rises to 33 μm² per μm³ by 5 eV. The sphere's plasmon needs ε₁ near −3.5 and a small ε₂.", "From 1.30 eV to 2.36 eV, ε₁ is negative for one polarisation and positive for another. But to count as hyperbolic it has to be larger in size than ε₂ in both, and no such range is 0.05 eV wide. Within that stretch it comes nearest at 1.86 eV, where ε is −15 + 44i at 30° from a and 13 + 39i at 43° from c.", "The remaining notes are on the crystal's structure and ground state.", "The crystal lies 5 meV per atom above another structure of this formula, one from Alexandria in space group Cmcm."]}, "run_times": {"this_property": ["r²SCAN single point with independent-particle optics (6 atoms, 768 k-points, 384-point k-mesh for the optics, 109 bands, k·p interpolation between the k-points): 2.9 min on 4 vCPUs (Intel Xeon)."]}}